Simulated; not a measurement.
{"formula": "NaZn3F7", "space_group": "C2/c", "property": "relaxed structure and formation energy", "method": {"name": "r²SCAN", "program": "dft", "known_error": "On oxides and halides in our tests, it missed measured formation enthalpies by 0.07 eV per atom and volumes by 1% on average. Its competing phases and elements may have used any of our builds. Put on one zero, their energies agreed within 0.13 meV per atom in nine of ten, but about one magnetic run in fifty ended in another state."}, "notes": ["The hull is built from a list of measured and predicted phases of these elements, in the same method. Most of those were relaxed by a learned potential and then loosely by DFT, which in a few left the potential's cell as it was.", "A label such as Zn1 counts that element's sites, in the structure's order.", "The formation energy is relative to bcc Na, hcp Zn and F₂ molecules.", "Our list of phases has no other structure of this formula, so none was compared.", "The gap of a halide in r²SCAN is typically 25 to 35% too narrow, by our tests."], "values": {"formation_energy_eV_per_atom": -2.609, "energy_above_hull_meV_per_atom": 63, "cohesive_energy_eV_per_atom": 3.67, "band_gap_eV": 3.53, "gap_is_direct": true, "least_direct_gap_eV": 3.53, "density_g_per_cm3": 4.41, "volume_Å3_per_atom": 12.04, "magnetic_order": "none", "dimensions_of_bonding": 3, "is_polar": false, "nearest_neighbours_Å": {"Zn–F": 1.88, "Na–F": 2.38}, "neighbours": {"Na": "8 F (2 at 2.38, 4 at 2.47 and 2 at 2.73 Å)", "Zn1": "6 F (2 at 1.94, 2 at 1.96 and 2 at 2.12 Å) [ZnF₆ octahedron, angles 79 to 101°]", "Zn2": "6 F (2 at 1.94, 2 at 2.04 and 2 at 2.13 Å) [ZnF₆ octahedron, angles 81 to 99°]", "Zn3": "4 F (2 at 1.88 and 2 at 2.12 Å, the nearest two 180° apart) [ZnF₄ square, uneven bonds]", "F1": "2 Zn at 1.94 Å (133° apart)", "F2": "2 Zn at 1.94 and 1.96 Å (133° apart) and 1 Na at 2.38 Å", "F3": "2 Zn at 1.88 and 2.13 Å (127° apart) and 2 Na at 2.47 Å", "F4": "3 Zn (1 at 2.04 and 2 at 2.12 Å) and 1 Na at 2.73 Å"}, "shortest_distances_of_other_pairs_Å": {"Na–Na": 3.57, "Zn–Zn": 3.57, "Na–Zn": 3.57}, "lowest_mixture_of_other_formulas": [{"formula": "ZnF2", "space_group": "P4_2/mnm", "share_of_atoms": 0.545, "formation_energy_eV_per_atom": -2.591, "structure_is_from": "the Materials Project"}, {"formula": "NaZnF3", "space_group": "Pnma", "share_of_atoms": 0.455, "formation_energy_eV_per_atom": -2.77, "structure_is_from": "the Materials Project"}], "energy_above_that_mixture_meV_per_atom": 63}, "structure": {"cell": {"a": 12.355, "b": 7.171, "c": 7.135, "beta": 123.06}, "sites": [["Na", "4a", 0, 0, 0], ["Zn", "4b", 0, 0.5, 0], ["Zn", "4c", 0.25, 0.25, 0], ["Zn", "4d", 0.25, 0.25, 0.5], ["F", "4e", 0, 0.3929, 0.25], ["F", "8f", 0.1101, 0.2857, 0.044], ["F", "8f", 0.1642, 0.0194, 0.4054], ["F", "8f", 0.1548, 0.3076, 0.6663]], "relaxed_in": "r²SCAN", "before_relaxation": {"source": "a calculated one from the Open Quantum Materials Database", "space_group": "C2/c", "cell": {"a": 12.125, "b": 7.097, "c": 6.999, "beta": 123.3}, "sites": [["Na", "4a", 0, 0, 0], ["Zn", "4b", 0, 0.5, 0], ["Zn", "4c", 0.25, 0.25, 0], ["Zn", "4d", 0.25, 0.25, 0.5], ["F", "4e", 0, 0.3708, 0.25], ["F", "8f", 0.0976, 0.2791, 0.0166], ["F", "8f", 0.1575, 0.0179, 0.3937], ["F", "8f", 0.1623, 0.3181, 0.6708]]}}, "notes_on_the_results": {"notes": ["DFT reaches this structure both by itself and after a learned potential has taken the relaxation's first steps. No distortion of lower symmetry was looked for, except any that an order of spins or orbitals brings, so the crystal may be unstable against one.", "Through its 8 F, Na shares edges with 2 Na and 8 Zn, and corners with 2 Zn. Through its 6 F, Zn1 shares edges with 2 Na, and corners with 8 Zn (Zn–F–Zn 115 to 133°). Through its 6 F, Zn2 shares edges with 4 Na, and corners with 8 Zn (Zn–F–Zn 118 to 133°). Through its 4 F, Zn3 shares edges with 2 Na, and corners with 2 Na and 6 Zn (Zn–F–Zn 115 to 127°).", "No moments survive from a start with parallel spins.", "The band gap is direct, at Γ."]}, "run_times": {"relaxation_and_ground_state": ["The learned potential PET-MAD, first guess at the structure, which DFT may not use (22 atoms): 20 s on 4 vCPUs (AMD EPYC).", "r²SCAN single point, 3 runs (22 atoms): from 5 s to 8 s (both of those: 48 k-points, spin-polarised) on 16 vCPUs (AMD EPYC), summing to 18 s.", "r²SCAN relaxation, 2 runs (22 atoms, 5 steps): 4 s (3×3×3 k-mesh) and 5 s (48 k-points) on 16 vCPUs (AMD EPYC).", "r²SCAN single point with band energies (22 atoms, 48 k-points, bands at 77 k-points): 7 s on 16 vCPUs (AMD EPYC).", "r²SCAN single point with band energies (22 atoms, 48 k-points, bands at 5 k-points): 7 s on 4 vCPUs (AMD EPYC).", "Together these used 11 vCPU-minutes."]}}